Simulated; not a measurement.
{"molecule": "CFBr2I", "what": "The cross section and rate for the ionisation of dibromofluoroiodomethane by electrons, with its polarisability, in the gas", "formula": "CBr2FI", "about": "Each species is calculated as one molecule in vacuum, in its lowest form found. Molecules are chosen to fill series, and some have never been made.", "series": ["The ions of CBr2IX, in the gas", "The ions of CFIX2, in the gas", "The ions of CFBr2X, in the gas", "The ions of CFBrₙI, in the gas"], "method": {"structure": "The lowest form found of the neutral, a singlet, from starts that the learned potential OrbMol-v2 proposed. It was relaxed in ωB97X-D3(BJ), in PySCF.", "cross_section": "The binary-encounter-Bethe (BEB) model of Kim and Rudd (Phys. Rev. A 50, 3954), a formula with no fitted constant, on the binding and kinetic energies of Hartree–Fock orbitals from PySCF 2.15.1. Those are in def2-TZVP. The level with the largest share (92%) of the orbital that ωB97X-D3(BJ)'s ion lacks is moved to ωB97M-V's vertical ionisation energy, as is any that lies above that, and the others keep Hartree–Fock's energies, which are often too deep. The rates depend strongly on those levels, so they're rougher than the peak. It's the total over all the ions that a collision gives, but leaves out excitation followed by autoionisation. Orbitals of like energies are listed together. Atoms beyond Ne have that basis uncontracted, and SBKJC core potentials, after Huo and Kim (Chem. Phys. Lett. 319, 576). Ionisation from those cores is left out.", "on_G₀W₀'s_levels": "The same sum, on ωB97X-D3(BJ)'s orbitals in that basis, with their binding energies from PySCF's G₀W₀ (density-fitted, by analytic continuation), and with no level moved. Each estimates a band of the photoelectron spectrum, without spin–orbit coupling, though beyond about 20 eV a real band often breaks up into satellites. Levels that DFT puts deeper than 40 eV only keep DFT's energies, and are marked so. A level's make-up is Löwdin's, in the free atoms' orbitals.", "dipole_and_polarisability": "ωB97M-V without its VV10 term, in PySCF, with all electrons in x2c-TZVPPall and diffuse functions. The polarisability is the electronic part alone, from the dipole in small static fields."}, "checks_against_measurements": ["On 13 measured peak cross sections of main-group molecules (etchants, CO2 and halides of Si, Ga, Ge and Sn), BEB on Hartree–Fock's levels is off by a mean of 1.54 Å² (20.6%), and it misses the limits that were set beforehand (20% in values, 50% in their differences, and 85% of those with the right sign). Its mean signed error is -9.8%, and its largest is 3.71 Å². Its differences between related molecules are 38% off, and 10 of the 11 that are clearly not zero have the right sign. On those 13, BEB on G₀W₀'s levels is off by 22.7%, and misses the limits too. On 7 more (alcohols, oxides of nitrogen and C2H2), which are too few to judge, the two are off by 12.5% and 20.6%, or 16.1% and 19.5% with a rough value for SiMe4.", "The rates, and the cross sections away from the peak, aren't checked.", "On 240 measured photoelectron bands up to 20 eV, of 50 small closed-shell molecules with no metal (matched in order), G₀W₀ is off by a mean of 0.24 eV (1.6%) and at most 1.0 eV, which passes the limit of 3% that was set beforehand. On 58 measured first bands of closed shells, many with heavy atoms, G₀W₀ is off by a mean of 0.15 eV (1.3%) and at most 0.5 eV, which passes the limit of 3% that was set beforehand. Radicals' aren't checked.", "On 16 measured polarisabilities (of hydrides, halides, three metallocenes and OsO4), ωB97M-V is off by a mean of 0.31 Å³ (3.6%), which passes the limit of 6% that was set beforehand, as do its trends. It had no case like this one, so this counts as unchecked."], "vertical_ionisation_energy_eV": {"ωB97M-V": 9.82, "PBE0-D3(BJ)": 9.57, "r²SCAN-D4": 9.41, "B2GP-PLYP-D3(BJ)": 9.78, "CCSD(T)": 9.84}, "Hartree–Fock_orbitals_[binding_eV,kinetic_eV,electrons]": [[10.4, 16.0, 2, "moved to the ionisation energy"], [10.7, 15.5, 2], [11.5, 20.0, 2], [11.8, 21.9, 2], [12.2, 20.0, 2], [12.7, 20.5, 2], [14.6, 30.1, 2], [14.8, 35.4, 2], [18.9, 40.8, 2], [20.3, 72.2, 4], [23.5, 53.8, 2], [26.2, 21.4, 2], [28.9, 15.0, 2], [31.2, 23.9, 2], [45.7, 99.4, 2], [312.6, 436.6, 2], [717.1, 1013.4, 2]], "BEB_cross_section_Å²": {"10 eV": 0.0355, "12 eV": 0.741, "15 eV": 2.98, "20 eV": 6.47, "30 eV": 10.9, "50 eV": 14.2, "70 eV": 14.6, "100 eV": 13.9, "200 eV": 10.7, "500 eV": 6.17, "1000 eV": 3.71}, "its_peak": {"eV": 67, "Å²": 14.6}, "BEB_rate_coefficient_for_Maxwellian_electrons_m³_per_s": {"kT = 2 eV": {"value": 4.6e-16, "with_the_methods'_highest_and_lowest_ionisation_energies": [4.5e-16, 5.1e-16]}, "kT = 3 eV": {"value": 3.7e-15, "with_the_methods'_highest_and_lowest_ionisation_energies": [3.7e-15, 4e-15]}, "kT = 5 eV": {"value": 2.3e-14, "with_the_methods'_highest_and_lowest_ionisation_energies": [2.3e-14, 2.4e-14]}, "kT = 10 eV": {"value": 1.1e-13, "with_the_methods'_highest_and_lowest_ionisation_energies": [1.1e-13, 1.2e-13]}}, "on_G₀W₀'s_levels": {"G₀W₀_levels_[binding_eV,kinetic_eV,electrons,make-up]": [[10.0, 16.8, 2, "69% I 5p, 31% Br 4p"], [10.3, 16.4, 2, "79% I 5p, 20% Br 4p"], [10.9, 20.3, 2, "93% Br 4p"], [11.3, 23.3, 2, "62% Br 4p, 27% I 5p"], [11.5, 21.2, 2, "78% Br 4p"], [12.0, 21.6, 2, "86% Br 4p"], [13.5, 40.1, 2, "35% Br 4p, 27% F 2p"], [13.7, 46.7, 2, "43% Br 4p, 33% F 2p"], [17.4, 53.3, 4, "44% F 2p"], [17.7, 59.9, 2, "59% F 2p"], [21.0, 57.3, 2, "41% F 2p"], [22.8, 17.8, 2, "57% I 5s"], [25.1, 15.1, 2, "81% Br 4s"], [26.8, 23.9, 2, "56% Br 4s, 21% C 2s"], [39.1, 98.4, 2, "76% F 2s"], [286.1, 436.0, 2, "100% C 1s", "DFT's"], [675.3, 1012.8, 2, "100% F 1s", "DFT's"]], "BEB_cross_section_Å²": {"12 eV": 0.974, "15 eV": 3.55, "20 eV": 7.29, "30 eV": 12.1, "50 eV": 15.6, "70 eV": 16.0, "100 eV": 15.2, "200 eV": 11.7, "500 eV": 6.72, "1000 eV": 4.04}, "its_peak": {"eV": 66, "Å²": 16.1}, "BEB_rate_coefficient_for_Maxwellian_electrons_m³_per_s": {"kT = 2 eV": 5.4e-16, "kT = 3 eV": 4.3e-15, "kT = 5 eV": 2.6e-14, "kT = 10 eV": 1.3e-13}, "agreement": "Its first level, at 10.03 eV, is within 1% of ωB97M-V's vertical ionisation energy without its spin–orbit shift. Its peak is 10% above that on Hartree–Fock's levels, and its rate at kT = 3 eV is 16% above theirs."}, "in_ωB97M-V": {"dipole_moment_D": 0.73, "mean_polarisability_Å³": 13.6}, "atoms_in_ωB97X-D3(BJ)_Å": "C 0.000 0.000 0.000; F 0.340 -1.301 0.051; Br 0.098 0.579 -1.830; Br 1.244 0.993 1.078; I -1.977 0.217 0.750", "run_times": ["ωB97X-D3(BJ) relaxations of a neutral species, with its vibrations, and its single points in four functionals and with spin–orbit coupling, and its ions at that structure, its Hartree–Fock orbitals and its dipole in small fields, in PySCF (5 atoms): 385 s on 8 vCPUs (AMD EPYC).", "ωB97X-D3(BJ) single points of a neutral and its cation, with the neutral's Hartree–Fock orbitals and G0W0 levels, in PySCF (5 atoms): 111 s on 4 vCPUs (AMD EPYC)."]}